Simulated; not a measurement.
{"formula": "CuAuSn2Se4", "space_group": "Fmm2", "property": "electric field gradients and quadrupole couplings", "method": {"name": "r²SCAN+rVV10", "program": "dft", "known_error": "These runs use's own PAW data, which differ from the ground state's."}, "notes": ["The gradients are for atoms at rest. Vzz is the tensor's principal value of largest size. A coupling is the size of eQVzz/h, for the isotope's tabulated quadrupole moment Q (Stone, IAEA, INDC(NDS)-0833, 2021). A site's number counts its element's sites in the structure's order.", "Spin–orbit coupling is left out, which can move the gradients at and beside Au and Sn. In our tests it moved some heavy elements' by next to nothing, and Bi's in Bi₂Se₃ by over half."], "caution": "Some of these results are doubtful; see the notes after them.", "structure": {"cell": {"a": 8.406, "b": 10.779, "c": 8.645}, "sites": [["Cu", "4a", 0, 0, 0], ["Au", "4a", 0, 0, 0.3273], ["Sn", "8b", 0.25, 0.25, 0.2187], ["Se", "8c", 0, 0.2227, 0.0198], ["Se", "8d", 0.2132, 0, 0.7948]], "relaxed_in": "r²SCAN+rVV10", "starting_structure": "a calculated one from the Alexandria database"}, "values": {"sites": {"Cu": {"Vzz_1e21_V_per_m2": -1.17, "asymmetry": 0.69, "isotope": "63Cu", "quadrupole_coupling_size_MHz": 6.2, "highest_NQR_line_MHz": 3.34}, "Au": {"Vzz_1e21_V_per_m2": -43.6, "asymmetry": 0.18, "Vzz_axis": "along a (towards a neighbouring Se)", "isotope": "197Au", "quadrupole_coupling_size_MHz": 577, "highest_NQR_line_MHz": 290}, "Sn": {"Vzz_1e21_V_per_m2": -4.44, "asymmetry": 0.22}, "Se1": {"Vzz_1e21_V_per_m2": -12.9, "asymmetry": 0.48}, "Se2": {"Vzz_1e21_V_per_m2": -23.7, "asymmetry": 0.84}}}, "ground_state": {"method": "r²SCAN+rVV10", "program": "dft", "energy_above_hull_meV_per_atom": 136, "magnetic_order": "none"}, "notes_on_the_results": {"notes": ["By Löwdin's projections in the DFT code, Au's d orbitals hold 9.70 electrons, and dxy + dx²−y² − (dxz + dyz)/2 − dz² is +0.19, with z along the axis of Vzz. These counts move charge from anions to cations, so they compare only between sites with like neighbours, and to about 0.03 electron. A positive imbalance makes Vzz more positive, but uneven p orbitals, which aren't counted, often outweigh it.", "The gradient at Au is less sure than the known error says. Those of linear gold(I) were 11 to 38% too small, and those of square-planar gold(III) up to 1.9 mm/s off, most of all where the measured one is near zero.", "At Cu, Sn, Se1 and Se2, a coarser mesh of k-points may change the gradient by up to a quarter, or by 0.04 × 10²¹ V/m² where it is small.", "Where the asymmetry is near 1, Vzz's sign and axis say little.", "The remaining notes are on the crystal's structure and ground state.", "The crystal's relaxation moved far from the starting structure."]}, "run_times": {"this_property": ["r²SCAN+rVV10 single point with electric field gradients (8 atoms, 2,000 k-points): 5.1 min on 4 vCPUs (Intel Xeon).", "r²SCAN+rVV10 single point with electric field gradients on a coarser k-mesh as a check (8 atoms, 972 k-points): 1.9 min on 4 vCPUs (Intel Xeon).", "r²SCAN+rVV10 single point (8 atoms, 432 k-points): 55 s on 4 vCPUs (AMD EPYC).", "Together these used 32 vCPU-minutes."]}}